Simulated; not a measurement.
{"formula": "Zn4Ta2O9", "space_group": "P-3c1", "property": "lattice thermal conductivity", "of": {"temperature_K": 600}, "method": {"name": "the phonons' Boltzmann equation with three-phonon, four-phonon and isotope scattering, and wave-like tunnelling between branches, on forces from r²SCAN", "program": "The DFT code, phono3py 4.13 and FourPhonon 1.3, with our own scripts for the force constants", "known_error": "In our tests near 300 K, some in PBEsol, crystals that were too anharmonic for this method or had imaginary modes came out at 0.3 to 4 times the measured value."}, "notes": ["The crystal is taken as perfectly ordered, and any mixing of its elements on one kind of site, as in a solid solution, would usually lower the conductivity, and greatly if their masses differ widely.", "An element's sites are numbered in the order in which the structure lists them.", "Wavevectors q are in the reciprocal axes of the conventional cell.", "The values leave out spin–orbit coupling.", "The remaining notes are on the crystal's structure and ground state.", "In a wide-gap oxide of Ti, V, Nb, Ta, Mo or W, the gap in r²SCAN is typically 0 to 15% below the measured edge of absorption, by our tests."], "caution": "Some of these results are doubtful; see the notes after them.", "values": {"conductivity_W_per_m_K": null}, "structure": {"cell": {"a": 5.172, "c": 14.151}, "sites": [["Zn", "4d", "1/3", "2/3", 0.0159], ["Zn", "4d", "1/3", "2/3", 0.3011], ["Ta", "4c", 0, 0, 0.1408], ["O", "6f", 0.2859, 0, 0.25], ["O", "12g", 0.022, 0.3415, 0.9158]], "relaxed_in": "r²SCAN", "starting_structure": "a calculated one from the Materials Project"}, "ground_state": {"method": "r²SCAN", "program": "dft", "energy_above_hull_meV_per_atom": 31, "magnetic_order": "none"}, "notes_on_the_results": {"notes": ["The conductivity isn't settled, since at 600 K the calculated widths of its phonons are on average 10.0% of their frequencies, and we trust this perturbation theory only up to 8%. The fitted force constants give no imaginary phonon.", "The solution itself came to 1.83 W/(m K), as a mean over directions. That and the figures below may be far off, and count as no values. In our tests, crystals that were too anharmonic mostly came out at 0.4 to 0.9 times their measured conductivities, but CuI at 4 times. The force constants were fitted to the forces in 48 randomly displaced supercells, with Born charges found by perturbation theory with r²SCAN.", "By direction, the solution came to 1.84 W/(m K) in the plane of a and b, and 1.82 along c.", "The heat capacity is 3.54 MJ/(m³ K). In displacements as large as classical thermal motion's, the cubic forces are 23% of the harmonic ones. The strongest bonds set that figure, which says little of a loosely held atom. Over all the modes, most of which carry little heat, the phonons' widths are on average 10.0% of their frequencies. Four-phonon collisions make 26% of the scattering of those that carry the heat.", "Half of the heat is carried by phonons below 63 cm⁻¹, and nine tenths below 298, in a spectrum that reaches 813. Half is carried by free paths of over 8.2 nm, in modes that hold 0.49% of the heat capacity. Half is carried by phonons that are faster than 2.5 km/s, and half by those that live longer than 2.5 ps. These medians follow whichever modes still carry the heat, so more scattering can raise them.", "By frequency, in steps of 100 cm⁻¹ from zero, the shares of the heat are 76, 10, 5, 2, 2 and 2%, with 4% above 600. By branch, counted from the lowest at each wavevector, the first 6 carry 14, 22, 5, 4, 22 and 4%, and the other 84 together 29%.", "These are the 8 modes with the largest shares of the heat on this mesh of 147 wavevectors, each with its number of equivalent wavevectors, its frequency, speed and lifetime, and their joint share: branch 5 at q = (1/7, 0, 0), ×6, 63 cm⁻¹, 5.5 km/s, 3.2 ps, 10.0%; branch 2 at q = (1/7, 0, 0), ×6, 31 cm⁻¹, 2.8 km/s, 10 ps, 8.9%; branch 5 at q = (0, 0, 1/3), ×2, 46 cm⁻¹, 5.7 km/s, 8.2 ps, 7.5%; branch 2 at q = (1/7, 0, 1/3), ×6, 39 cm⁻¹, 3.1 km/s, 7.4 ps, 6.0%; branch 5 at q = (0, 1/7, 1/3), ×6, 69 cm⁻¹, 4.8 km/s, 2.0 ps, 4.0%; branch 1 at q = (1/7, 0, 0), ×6, 24 cm⁻¹, 2.3 km/s, 6.5 ps, 3.6%; branch 6 at q = (1/7, 0, 1/3), ×6, 74 cm⁻¹, 5.0 km/s, 1.4 ps, 3.0%; branch 1 at q = (0, 1/7, 1/3), ×6, 39 cm⁻¹, 2.9 km/s, 4.0 ps, 2.8%. The modes nearest Γ also stand for the longer waves that the mesh misses, so their shares, and those of the lowest frequencies, depend on the mesh. The four-phonon rates are sampled at random, so the lifetime and share of a mode that is scattered mostly that way can be far off.", "It would be 20% higher without four-phonon scattering, 1% higher with one isotope of each element, and the same by relaxation times. Tunnelling between modes gives 47% of it, or 0.86 W/(m K), which is left out of the shares of the heat above. Our own correction for the longest sound waves, which phono3py's mesh samples poorly, gives 11% of the conductivity. In grains of 100 nm, whose walls scatter every phonon, it is 1.70 W/(m K), or 93% as much. That includes 0.86 W/(m K) of tunnelling, which was calculated again with the walls' scattering added to the modes' widths. Of the heat in those grains, tunnelling aside, half is carried below 63 cm⁻¹ and nine tenths below 335, and the lowest three branches carry 39%. With tunnelling, the conductivity within such a grain is 1.73 W/(m K) along a, 1.73 along b and 1.65 along c. Tunnelling isn't calculated again for the mean values without four-phonon scattering and with one isotope of each element, but is held at 0.86 W/(m K).", "By the fitted force constants, the lowest optical mode at Γ is 56 cm⁻¹, moving the atoms mostly perpendicular to c, with 48% of its kinetic energy on Ta, 35% on Zn (35% on Zn1) and 17% on O (17% on O2); and the lowest mode of the waves that double the cell, at A, is 27 cm⁻¹, moving the atoms mostly perpendicular to c, with 47% of its kinetic energy on Ta, 34% on Zn (18% on Zn1 and 16% on Zn2) and 19% on O (13% on O2). Under 40 cm⁻¹ the fit can be off by tens of cm⁻¹, and can hide a weak instability. A mode can be low because its atoms are heavy, so these shares needn't show which atom is held most loosely.", "At 600 K its phonons are strongly damped. Heat then also shifts their frequencies, which is left out, and can change the value by a third or more.", "A separate calculation of its harmonic spectrum, by frozen waves, found no imaginary mode at its own wavevectors."]}, "run_times": {"this_property": ["Drawing of randomly displaced supercells: 3 s on 4 vCPUs (AMD EPYC).", "r²SCAN single point, 52 runs: from 8 s (90 atoms, 3 k-points) to 42 s (150 atoms, 2×2×2 k-mesh) on 16 vCPUs, summing to 14 min.", "r²SCAN DFPT permittivity and Born charges with their ground state (30 atoms, 36 k-points, further k-points of its own for the field's response): 35 s on 4 vCPUs (AMD EPYC 9R45).", "phono3py and FourPhonon, phonon Boltzmann transport with three-phonon scattering and randomly sampled four-phonon processes, after a fit of force constants to given forces (30 atoms, 147 three-phonon q-points): 5.4 min on 16 vCPUs (AMD EPYC).", "Together these used 5.2 vCPU-hours."]}}